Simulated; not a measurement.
{"formula": "InGa7N8", "space_group": "Cm", "property": "spin–orbit splittings at the band edges", "method": {"name": "r²SCAN with spin–orbit coupling", "program": "dft", "known_error": "In our tests on 11 semiconductors with no atom heavier than tellurium, r²SCAN's split-off energies were typically 5% under the measured ones (in Carrier and Wei, arXiv:cond-mat/0403409), while its gaps are usually too narrow, and its spin splittings have had only one test against measurement (Sakano et al., arXiv:1205.3005)."}, "notes": ["The bands, and so the gap, were made self-consistent with spin–orbit coupling, with no atom moved.", "The remaining notes are on the crystal's structure and ground state.", "The gap in r²SCAN is typically 20 to 30% too narrow, by our tests."], "structure": {"cell": {"a": 10.509, "b": 6.455, "c": 7.669, "beta": 133.15}, "sites": [["In", "2a", 0, 0, 0], ["Ga", "2a", 0.0865, 0, 0.6668], ["Ga", "2a", 0.501, 0, 0.0054], ["Ga", "2a", 0.578, 0, 0.6665], ["Ga", "4b", 0.2498, 0.2524, 0.5026], ["Ga", "4b", 0.3363, 0.2496, 0.1729], ["N", "2a", 0.2018, 0, 0.0009], ["N", "2a", 0.2747, 0, 0.6686], ["N", "2a", 0.69, 0, 0.0039], ["N", "2a", 0.7544, 0, 0.6489], ["N", "4b", 0.0246, 0.2636, 0.1807], ["N", "4b", 0.4376, 0.2522, 0.5038]], "relaxed_in": "r²SCAN", "starting_structure": "an ordered model of a disordered alloy, made by putting other elements into a structure from the Materials Project or the Crystallography Open Database and relaxing it with the learned potential PET-OMat"}, "values": {"r²SCAN_gap_without_the_coupling_eV": 1.87, "r²SCAN_gap_with_the_coupling_eV": 1.87, "valence_top_at": "Γ", "conduction_bottom_at": "Γ", "valence_spin_splitting_meV": 0, "valence_spin_splitting_coefficient_α_eV_Å": "under 0.05", "conduction_spin_splitting_meV": 0, "conduction_spin_splitting_coefficient_α_eV_Å": "under 0.05"}, "ground_state": {"method": "r²SCAN", "program": "dft", "energy_above_hull_meV_per_atom": 30, "magnetic_order": "none"}, "notes_on_the_results": {"notes": ["Without the coupling, the valence edge at Γ has three levels within 70 meV. With it, the second pair of levels there lies 9.3 meV lower than the first, and the third 73 meV lower. The closest fit to one threefold level has a split-off energy of 13 meV. That doesn't count as a value, since unrelated levels can fit so small an energy by chance.", "Without the coupling, the conduction edge isn't a threefold level that lies clear of the other bands, so it gets no split-off energy.", "Spins at the valence edge: the band's two branches lie within 1 meV of each other. Near Γ they have no splitting that is linear in k, or one with a coefficient under 0.05 eV Å.", "Spins at the conduction edge: the band's two branches lie within 1 meV of each other. Near Γ they have no splitting that is linear in k, or one with a coefficient under 0.05 eV Å."]}, "run_times": {"this_property": ["r²SCAN+SOC single point with band energies (16 atoms, 45 k-points, with a search for the band edges over many further k-points): 30 s on 16 vCPUs (AMD EPYC)."]}}